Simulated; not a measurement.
{"formula": "Y2Ge2O7", "space_group": "Fd-3m", "property": "point defect", "of": {"defect": "Sb on Ge's site"}, "method": {"name": "r²SCAN supercell at one k-point, searched from several starting structures in PBEsol, relaxed in VASP, given its energies by single points in our DFT code, corrected for its size, and set against HSE06's band edges", "program": "VASP 6.6.1 for the supercells' structures, with our DFT code for their energies, our DFT code for the band edges and the permittivity, and pydefect 0.10.1 for the correction", "known_error": "Twenty donors' levels were 0.15 eV from measured ones on average, but the seven deeper than 0.1 eV were 0.4 off and the worst 1.4; formation energies were 0.5 eV off for Schottky and Frenkel pairs, nearly all in halides, and a like calculation of neutral oxygen vacancies was 0.8 eV off. All those tests but the oxygen vacancies' had VASP's energies for the supercells, and not our DFT code's. The cells weren't relaxed again in our DFT code, which would usually change the energies only slightly."}, "notes": ["Charges from +1 to −1 were calculated, in a supercell of 88 atoms whose images lie 9.9 Å apart. There, at one mean-value k-point, away from Γ, VASP relaxed ten defect structures with PBEsol, and then, with r²SCAN, the best at each charge that the defect held. A relaxation stops, often at its first step in the second functional, once it is predicted to gain under 4 meV more in the first or 8 meV in the second, and that gain is counted. One that runs out of steps may have up to 50 meV left. The size correction (after Kumagai and Oba) uses a static permittivity of 16.7.", "The remaining notes are on the crystal's structure and ground state.", "The gap in r²SCAN is typically 20 to 30% too narrow, by our tests."], "caution": "Some of these results are doubtful; see the notes after them.", "values": {"host_band_gap_eV": 5.19, "stable_charges": null, "transition_levels": [{"charges": "+1/0", "above_valence_band_eV": null, "below_conduction_band_eV": null}, {"charges": "0/-1", "above_valence_band_eV": null, "below_conduction_band_eV": null}], "formation_energy_with_fermi_level_at_valence_band_top_eV": {"+1": -3.12, "0": null, "-1": 6.41}, "formation_energy_with_fermi_level_in_mid_gap_eV": -0.53, "growth_for_these_energies": {"favours_the_defect": "most", "chemical_potentials_from_elements_at_0_K_eV": {"Sb": -0.47, "Ge": -1.46}, "in_equilibrium_with": ["solid YSbO₄ from the Materials Project", "solid Y₃Sb₅O₁₂ from the Materials Project", "solid Y₃SbO₇ from the Materials Project"]}, "unpaired_electrons": {"+1": 0, "0": 1, "-1": 0}}, "structure": {"origin_choice": 2, "cell": {"a": 9.915}, "sites": [["Y", "16c", 0, 0, 0], ["Ge", "16d", 0.5, 0.5, 0.5], ["O", "8a", 0.125, 0.125, 0.125], ["O", "48f", 0.4236, 0.125, 0.125]], "relaxed_in": "r²SCAN", "starting_structure": "a calculated one from the Materials Project"}, "ground_state": {"method": "r²SCAN", "program": "our DFT code", "energy_above_hull_meV_per_atom": 0, "magnetic_order": "none"}, "notes_on_the_results": {"notes": ["Aligned by the mean electrostatic potential, HSE06's valence-band top lies 0.81 eV below r²SCAN's, and its conduction-band bottom 0.31 eV above r²SCAN's, whose gap is 4.07 eV with the supercell's settings. Unless it is said below, a deep level stays put while those edges move, so its depth changes by that edge's shift.", "The formation energies and levels are from single points in our DFT code with r²SCAN, at the same k-point, on the structures that VASP relaxed: the perfect cell's and the defect's at charges of +1, 0 and −1, and also as the trapped electron distorts it. The elements' energies are our DFT code's too, as the chemical potentials are. The structures, the spins, the orbitals that decide which states count and the relaxation that follows a capture are VASP's. So are r²SCAN's own gap and band edges above.", "The charges' crossing (+1/−1) lies 4.77 eV above the valence-band top.", "At a charge of +1, it has 6 O at 1.97 Å, where Ge had 6 O at 1.91 Å. At a charge of −1, it has 6 O at 2.10 to 2.24 Å, where Ge had 6 O at 1.91 Å. At a charge of 0 the defect has the localised electron. 32% of its orbital is on one Sb, with 37% in all on three O nearby. The Sb's 6 bonds to O, of 1.97 Å, lengthen by between 0.06 and 0.13 Å.", "The following capture's numbers are only for information, and aren't settled, since the energy of one of its two charges isn't. At a charge of 0 the defect can capture a hole from the valence-band top, which frees 4.66 eV. The atoms then move, by 2.0 amu^½ Å in mass-weighted distance, and give 1.62 eV to phonons, so the emission peaks at 3.04 eV. Of that relaxation, 0.35 eV is the correction for the cell's size, mostly for the ions' polarisation beyond it. The motion and its forces are only those within the cell. By the forces that set off that motion, the phonons' mean energy is 68 meV, and so the Huang–Rhys factor is 24. That makes the band 0.78 eV wide at half its height in the cold, and 0.84 eV at 300 K. The two states' parabolas cross 1.4 eV up, which is the classical barrier to capture without light. Any error in HSE06's gap passes into these energies.", "At a charge of 0 the electron is loosely trapped. In our tests such ones came out up to 1.1 eV deeper than in HSE06, so that charge's energy and levels aren't settled.", "These numbers aren't settled, and are only for information. The charges that came out stable are +1, 0 and −1. With the Fermi level at the valence-band top, the formation energy came out at 1.53 eV at a charge of 0. A localised carrier's energy is from an orbital of the distorted cell without it, and moves with its band edge from r²SCAN to HSE06. Counted from the valence-band top, the runs put the level (+1/0) at 4.66 eV and the level (0/−1) at 4.88 eV.", "O₂ is taken as no richer than at 1000 K and 1 bar, and all else is at 0 K. With the Fermi level less than 3.12 eV above the valence-band top its energy is below zero, so it would form until it had pushed the Fermi level back.", "Only the nearest neighbours are listed, so longer bonds may be left out. HSE06 often makes so wide a gap too narrow, by a few tenths of an eV or, in the widest, by over 2 eV, so levels may lie further from one edge or both than is given, and one just inside the true gap may be missed. The edges' error also passes into the formation energies of charged states, and of those with a shallow or localised carrier."]}, "run_times": {"this_property": ["Our DFT code, r²SCAN single point, 6 runs: from 6 s (22 atoms, 4×4×4 k-mesh) to 82 s (88 atoms, 1 k-point, spin-polarised) on 4 vCPUs (Intel Xeon), summing to 4.4 min.", "Our DFT code, HSE06 single point with band energies, 2 runs (22 atoms, 3×3×3 k-mesh, bands at 1 k-point): 18 to 24 s each on 16 vCPUs (AMD EPYC).", "Our DFT code, r²SCAN single point with band energies, 2 runs (22 atoms, 4×4×4 k-mesh): 7 s (bands at 4 k-points) and 21 s (bands at 14 k-points) on 4 vCPUs (Intel Xeon).", "Our DFT code, r²SCAN DFPT Γ-point phonons, permittivity and Born charges with their ground state (22 atoms, 4×4×4 k-mesh, further k-points of its own for the field's response): 7.3 min on 4 vCPUs (AMD EPYC 7R43).", "pydefect, finite-size charge corrections, 15 runs: 2 to 4 s each on 4 vCPUs, summing to 39 s.", "Its runs, timed or not, include those on the perfect crystal, and any on an element, but not those behind its hull of competing phases."]}}